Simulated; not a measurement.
{"formula": "Y2Ru3RhSi4", "space_group": "P-4m2", "property": "Mössbauer parameters", "of": {"nucleus": "99Ru"}, "method": {"name": "r²SCAN", "program": "dft", "known_error": "In our tests its isomer shifts missed 11 measured ones by 0.06 mm/s on average, of a range of 1.9."}, "notes": ["The parameters are for atoms at rest. Velocities are for the γ ray of 89.4 keV. The coupling is eQVzz, for the excited level's tabulated quadrupole moment Q of +231 mb (Stone, IAEA, INDC(NDS)-0833, 2021). A site's number counts its element's sites in the structure's order.", "The isomer shift is against Ru metal, from the density at the nucleus by a straight line that is fitted to the measured shifts of 11 sites. Four of those are complex ions, which we calculated in salts of our own choice. We haven't compared this nucleus's calculated couplings with measured ones."], "structure": {"cell": {"a": 4.133, "c": 9.642}, "sites": [["Y", "2g", 0, 0.5, 0.2462], ["Ru", "1a", 0, 0, 0], ["Ru", "1b", 0.5, 0.5, 0], ["Ru", "1c", 0.5, 0.5, 0.5], ["Rh", "1d", 0, 0, 0.5], ["Si", "2g", 0, 0.5, 0.6215], ["Si", "2g", 0, 0.5, 0.8823]], "relaxed_in": "r²SCAN", "starting_structure": "a guess, made by putting other elements into another crystal's structure, and relaxing or resizing it with learned potentials"}, "values": {"sites": {"Ru1": {"isomer_shift_mm_per_s": -0.27, "quadrupole_coupling_mm_per_s": 0.55, "Vzz_1e21_V_per_m2": 7.04, "asymmetry": 0, "Vzz_axis": "along c"}, "Ru2": {"isomer_shift_mm_per_s": -0.27, "quadrupole_coupling_mm_per_s": 0.54, "Vzz_1e21_V_per_m2": 6.95, "asymmetry": 0, "Vzz_axis": "along c"}, "Ru3": {"isomer_shift_mm_per_s": -0.32, "quadrupole_coupling_mm_per_s": -0.01, "Vzz_1e21_V_per_m2": -0.084, "asymmetry": 0, "Vzz_axis": "along c"}}, "mean_isomer_shift_mm_per_s": -0.29}, "ground_state": {"method": "r²SCAN", "program": "dft", "energy_above_hull_meV_per_atom": 0, "magnetic_order": "none"}, "notes_on_the_results": {"notes": ["By Löwdin's projections, Ru1's d orbitals hold 7.57 electrons, and dxy + dx²−y² − (dxz + dyz)/2 − dz² is −0.14, with z along the axis of Vzz; Ru2's d orbitals hold 7.57 electrons, and dxy + dx²−y² − (dxz + dyz)/2 − dz² is −0.15, with z along the axis of Vzz; Ru3's d orbitals hold 7.56 electrons, and dxy + dx²−y² − (dxz + dyz)/2 − dz² is −0.19, with z along the axis of Vzz. These counts move charge from anions to cations, so they compare only between sites with like neighbours, and to about 0.03 electron. A positive imbalance makes Vzz more positive, but uneven p orbitals, which aren't counted, often outweigh it."]}, "run_times": {"this_property": ["r²SCAN single point with electric field gradients (10 atoms, 2,352 k-points): 21 s on 16 vCPUs (AMD EPYC).", "r²SCAN single point with electric field gradients (10 atoms, 1,152 k-points): 44 s on 4 vCPUs (AMD EPYC).", "r²SCAN single point (10 atoms, 576 k-points): 38 s on 4 vCPUs (AMD EPYC).", "Together these used 11 vCPU-minutes."]}}